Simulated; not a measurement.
{"formula": "La3Ag4Si2", "space_group": "C2/m", "property": "surface energy and work function", "of": {"face": "(0 1 0)", "termination": "La3Ag4Si2, with La3Ag4Si2 at 2.26 Å beneath it as cut"}, "method": {"name": "r²SCAN on a slab", "program": "dft", "known_error": "In our r²SCAN tests, work functions were 0.2 eV too low on average and up to 0.7 (37 faces of 16 crystals), and five elements' mean surface energies within 21% of measurement; compounds' are untested."}, "notes": ["The surface stress is rough: in our test on one face of a metal, it went from 0.8 to 1.9 N/m with the mesh and the thickness.", "The cut breaks 16.6 La–Ag (3.23 to 3.32 Å), 8.3 La–Si (3.29 to 3.32 Å), 4.2 Ag–Si (2.58 Å) and 2.1 Ag–Ag (2.75 Å) bonds per nm², for the two new faces together.", "The slab is bare and stoichiometric. A learned potential (PET-OMat) chose its cut and starting positions, from which r²SCAN relaxed it, with its middle held. A reconstruction may have been missed, and no other thickness was tried."], "structure": {"cell": {"a": 11.333, "b": 4.515, "c": 8.986, "beta": 109}, "sites": [["La", "2a", 0, 0, 0], ["La", "4i", 0.332, 0, 0.3411], ["Ag", "4i", 0.0546, 0, 0.3818], ["Ag", "4i", 0.2853, 0, 0.9375], ["Si", "4i", 0.3937, 0, 0.7226]], "relaxed_in": "r²SCAN", "starting_structure": "a calculated one from the Alexandria database", "slab": {"atoms": 45, "thickness_A": 11.3, "surface_cell": {"a": 8.99, "b": 11.33, "gamma": 71.0}}}, "values": {"surface_energy_J_per_m2": 1.17, "work_function_eV": 3.33, "tensile_surface_stress_averaged_over_directions_N_per_m": 1.2, "outer_atoms_move_out_from_slab_middle_A": {"La": {"least": -0.32, "greatest": -0.06}, "Ag": {"least": -0.09, "greatest": 0.06}, "Si": 0.02}}, "ground_state": {"method": "r²SCAN", "program": "dft", "energy_above_hull_meV_per_atom": 29, "magnetic_order": "none"}, "notes_on_the_results": {"notes": ["Relaxing forms new Ag–Si bonds of 2.88 Å in place of severed ones."]}, "run_times": {"this_property": ["The learned potential PET-OMat, first guess at the structure, which DFT may not use (9 atoms): 16 s on 4 vCPUs (AMD EPYC).", "The learned potential PET-OMat, screening and relaxations of candidate slabs, 3 runs (at most 112 atoms): from 62 s (1 face) to 5.6 min (17 faces) on 16 vCPUs (AMD EPYC), summing to 7.8 min.", "r²SCAN relaxation in a fixed cell, 3 runs (cell with vacuum): from 69 s (45 atoms, 20 k-points, 5 steps) to 2.3 min (36 atoms, 24 k-points, 7 steps) on 16 vCPUs, summing to 4.6 min.", "r²SCAN single point, 6 runs: from 58 s (9 atoms, 1,015 k-points) to 2.8 min (45 atoms, 35 k-points, cell with vacuum) on 16 vCPUs, summing to 8.8 min.", "Together these used 5.7 vCPU-hours.", "These runs were for 3 cuts of its faces together."]}}